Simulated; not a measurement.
{"formula": "AlTi3N4", "space_group": "Pm-3m", "property": "plasma frequency and Fermi velocity", "method": {"name": "r²SCAN", "program": "The DFT code and BoltzTraP2 26.3.1", "known_error": "In our tests on 28 metals, its plasma frequencies missed the measured ones by 13% in the median and were mostly too high, most of all in the magnets Fe and FeSn, at 1.7 and 2.6 times the measured."}, "notes": ["BoltzTraP2 interpolated the bands from 110 irreducible k-points. The sums over the Fermi surface are at 300 K, without spin–orbit coupling. The plasma frequency is Drude's, unscreened. All electrons are taken to have one mean free path λ, which isn't calculated. Correlations that make electrons heavier are left out."], "structure": {"cell": {"a": 4.201}, "sites": [["Al", "1a", 0, 0, 0], ["Ti", "3c", 0, 0.5, 0.5], ["N", "1b", 0.5, 0.5, 0.5], ["N", "3d", 0.5, 0, 0]], "relaxed_in": "r²SCAN", "starting_structure": "an ordered model of a disordered alloy, made by putting other elements into a structure from the Materials Project or the Crystallography Open Database and relaxing it with the learned potential PET-OMat"}, "values": {"plasma_frequency_eV": 6.62, "rms_fermi_velocity_1e5_m_per_s": 6.52, "resistivity_times_mean_free_path_1e-16_ohm_m2": 7.59}, "ground_state": {"method": "r²SCAN", "program": "dft", "energy_above_hull_meV_per_atom": 169, "magnetic_order": "none"}, "run_times": {"this_property": ["r²SCAN single point with band energies, 3 runs (8 atoms, 686 k-points): from 5 s (bands at 110 k-points) to 11 s (bands at 320 k-points) on 4 vCPUs (AMD EPYC), summing to 23 s.", "BoltzTraP2, band interpolation and Boltzmann transport, 2 runs (8 atoms, 6 bands): 12 s (56 irreducible k-points) and 13 s (110 irreducible k-points) on 4 vCPUs (AMD EPYC).", "Together these used 3.2 vCPU-minutes."]}}